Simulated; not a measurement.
{"formula": "NaGaH3BP2O10", "space_group": "C2/c", "property": "Seebeck coefficient against doping and temperature", "of": {"carriers": "holes"}, "method": {"name": "Boltzmann equation at a constant relaxation time, on r²SCAN's bands with spin–orbit coupling", "program": "The DFT code and BoltzTraP2 26.3.1", "known_error": "In our only tests with gaps over 1 eV in r²SCAN, on three oxides and TiCoSb, whose gaps reach 2.2 eV, it fell short of all 14 measured coefficients, typically by a third. Our checks add no k-points between the lines that a note describes, so a value can occasionally be off by several times what they show, above all where many bands cross near an edge, as in a supercell."}, "notes": ["Each mass is that of one parabolic band with as many holes and the same conductivity or Seebeck coefficient.", "The values without an axis are for grains of all orientations side by side. In so low a symmetry the axes are the conductivity's principal ones, which are found anew at each doping and temperature.", "While one sign of carrier conducts, the coefficient depends on how the relaxation time changes with energy, and not on its length. The second set of values has scattering in proportion to the density of states, which in doped crystals missed measurements by more, nearly always falling short, and sometimes had the wrong sign.", "Doping only moves the Fermi level in the static crystal's bands, which is crude at 10²¹ per cm³. Phonon drag and polarons are left out, and whether the crystal can be so doped or so heated isn't calculated.", "The remaining notes are on the crystal's structure and ground state.", "The gap in r²SCAN is typically 20 to 30% too narrow, by our tests."], "caution": "Some of these results are doubtful; see the notes after them.", "structure": {"cell": {"a": 10.395, "b": 8.114, "c": 9.074, "beta": 116.5}, "sites": [["Na", "4e", 0, 0.1351, 0.25], ["Ga", "4c", 0.25, 0.25, 0], ["H", "4d", 0.25, 0.25, 0.5], ["H", "8f", -0.0099, 0.3181, 0.9272], ["B", "4e", 0, 0.5298, 0.25], ["P", "8f", 0.2224, 0.0666, 0.6778], ["O", "8f", 0.0621, 0.3703, 0.9013], ["O", "8f", 0.1108, 0.4205, 0.2484], ["O", "8f", 0.1619, 0.1995, 0.5413], ["O", "8f", 0.1719, 0.1064, 0.11], ["O", "8f", 0.1743, 0.0983, 0.8105]], "relaxed_in": "r²SCAN", "starting_structure": "a measured one from the Crystallography Open Database"}, "values": {"net_doping_per_cm3": [1e+18, 1e+19, 1e+20, 1e+21], "seebeck_coefficient_microvolt_per_K": {"300 K": [788, 590, 391, 193], "600 K": [850, 651, 453, 255], "900 K": [880, 682, 483, 285]}, "seebeck_coefficient_with_scattering_by_density_of_states_microvolt_per_K": {"300 K": [769, 570, 372, 176], "600 K": [841, 643, 445, 248], "900 K": [881, 682, 484, 287]}, "seebeck_coefficient_by_axis_microvolt_per_K": {"best conducting": {"300 K": [780, 582, 383, 182], "600 K": [833, 635, 437, 239], "900 K": [872, 674, 475, 278]}, "second": {"300 K": [787, 589, 390, 192], "600 K": [854, 656, 457, 260], "900 K": [883, 684, 486, 288]}, "third": {"300 K": [809, 611, 413, 222], "600 K": [872, 674, 475, 276], "900 K": [889, 690, 492, 291]}}, "conductivity_over_relaxation_time_1e18_per_ohm_m_s": {"300 K": [0.0029, 0.029, 0.29, 2.7], "600 K": [0.002, 0.02, 0.2, 1.9], "900 K": [0.0016, 0.016, 0.16, 1.5]}, "conductivity_over_relaxation_time_by_axis_1e18_per_ohm_m_s": {"best conducting": {"300 K": [0.0042, 0.042, 0.42, 3.8], "600 K": [0.0026, 0.026, 0.26, 2.4], "900 K": [0.0019, 0.019, 0.19, 1.8]}, "second": {"300 K": [0.0028, 0.028, 0.28, 2.6], "600 K": [0.0019, 0.019, 0.19, 1.8], "900 K": [0.0016, 0.016, 0.16, 1.5]}, "third": {"300 K": [0.0017, 0.017, 0.17, 1.6], "600 K": [0.0015, 0.015, 0.15, 1.4], "900 K": [0.0012, 0.012, 0.12, 1.2]}}, "fermi_level_below_the_valence_band_top_eV": {"300 K": [-0.19, -0.13, -0.07, 0.0], "600 K": [-0.42, -0.3, -0.18, -0.06], "900 K": [-0.67, -0.49, -0.31, -0.13]}, "conductivity_mass_in_electron_masses": {"300 K": [9.7, 9.7, 9.7, 11], "600 K": [14, 14, 14, 15], "900 K": [18, 18, 18, 19]}, "seebeck_mass_in_electron_masses": {"300 K": [9.8, 9.8, 9.7, 9.0], "600 K": [7.9, 7.9, 7.8, 7.6], "900 K": [6.6, 6.6, 6.6, 6.5]}, "highest_power_factor_over_relaxation_time_1e10_W_per_m_K2_s": {"300 K": 10, "600 K": 12, "900 K": 12}, "doping_at_that_power_factor_per_cm3": {"300 K": 1e+21, "600 K": 1e+21, "900 K": 1e+21}, "seebeck_coefficient_at_that_power_factor_microvolt_per_K": {"300 K": 193, "600 K": 255, "900 K": 285}, "gap_of_these_bands_eV": 6.07}, "ground_state": {"method": "r²SCAN", "program": "dft", "energy_above_hull_meV_per_atom": 0, "magnetic_order": "none"}, "notes_on_the_results": {"notes": ["The holes are so heavy that they may hop rather than move in bands, which the calculation assumes.", "The bands have a gap of 6.07 eV, against a gap of 6.07 eV without spin–orbit coupling.", "Within 0.3 eV of their top, the valence bands have maxima at a point near k = (0.87, 0, −0.27) (2 valleys), at the zone-boundary point k = (1, 0, −0.5) (one valley, 0.03 eV lower), at a point near k = (0, 0.63, 0.42) (one valley, 0.10 eV lower), at a point near k = (0, 0.6, 0.5) (2 valleys, 0.11 eV lower) and further off at other points. Here k is in the reciprocal axes of the conventional cell. Valleys with a barrier of under 15 meV between them count as one. Where two bands cross, the interpolation can make the crossing look like a valley.", "The sums count the calculated bands' states within 1.2 eV of the band edges, with BoltzTraP2's limit on the Fermi function's argument (fd._FD_XMAX) set to 60. For the second set, our script finds the mean squared velocity at each energy in bins of 0.005 meV, on up to eight randomly shifted k-meshes.", "BoltzTraP2 interpolated the bands from 787 k-points that symmetry leaves distinct, and misses further points near the edges by about 1 meV. The crystal's lattice planes lie up to 8.1 Å apart, so each k-point near a band edge was put on a line of 16 across the zone, at right angles to those planes. As a check, the sums were repeated with lines of half as many, and with a Fourier series that is smoother from one line to the next, each time with other random shifts. That changes the given tables of Seebeck coefficients and conductivities by 4% or less, with a coefficient's size taken as at least 86 μV/K and at most 500.", "The highest power factor is sought among the dopings of 10¹⁷ to 10²¹ per cm³ that give the coefficient the carriers' own sign, and leave the Fermi level within 0.5 eV of the gap. At 300, 600 and 900 K it is still rising at one of those limits.", "The remaining notes are on the crystal's structure and ground state.", "Learned potentials relaxed some other structures of this formula and put them higher, and DFT didn't calculate them, so one may still be lower."]}, "run_times": {"this_property": ["r²SCAN+SOC single point with band energies, 3 runs (36 atoms, 32 k-points): from 16 s (bands at 12 k-points) to 51 s (bands at 77 k-points) on 16 vCPUs, summing to 1.7 min.", "r²SCAN+SOC single point with band energies, 4 runs (36 atoms, 32 k-points): from 3.9 min (bands at 173 k-points) to 4.3 min (bands at 172 k-points) on 16 vCPUs (Intel Xeon), summing to 16 min.", "BoltzTraP2, band interpolation and Boltzmann transport, 3 runs (36 atoms, 16 bands): from 23 s to 25 s (both of those: 787 irreducible k-points) on 4 vCPUs (Intel Xeon), summing to 73 s.", "BoltzTraP2, band interpolation and search for valleys (36 atoms, 16 bands, 103 irreducible k-points): 3 s on 4 vCPUs (AMD EPYC).", "Together these used 4.9 vCPU-hours."]}}